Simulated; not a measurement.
{"formula": "BaMo6Te6", "space_group": "P-6", "property": "electric field gradients and quadrupole couplings", "method": {"name": "r²SCAN+rVV10", "program": "dft", "known_error": "These runs use's own PAW data, which differ from the ground state's."}, "notes": ["The gradients are for atoms at rest. Vzz is the tensor's principal value of largest size. A coupling is the size of eQVzz/h, for the isotope's tabulated quadrupole moment Q (Stone, IAEA, INDC(NDS)-0833, 2021). A site's number counts its element's sites in the structure's order.", "Spin–orbit coupling is left out, which can move the gradients at and beside Te. In our tests it moved some heavy elements' by next to nothing, and Bi's in Bi₂Se₃ by over half."], "caution": "Some of these results are doubtful; see the notes after them.", "structure": {"cell": {"a": 9.45, "c": 4.59}, "sites": [["Ba", "1a", 0, 0, 0], ["Mo", "3j", 0.192, 0.4923, 0], ["Mo", "3k", 0.1583, 0.6354, 0.5], ["Te", "3j", 0.4065, 0.3646, 0], ["Te", "3k", 0.0244, 0.2946, 0.5]], "relaxed_in": "r²SCAN+rVV10", "starting_structure": "a calculated one from the Alexandria database"}, "values": {"sites": {"Ba": {"Vzz_1e21_V_per_m2": 2.41, "asymmetry": 0.0, "Vzz_axis": "along c", "isotope": "137Ba", "quadrupole_coupling_size_MHz": 13.7, "highest_NQR_line_MHz": 6.87}, "Mo1": {"Vzz_1e21_V_per_m2": -5.23, "asymmetry": 0.83, "isotope": "95Mo", "quadrupole_coupling_size_MHz": 2.78, "highest_NQR_line_MHz": 0.757}, "Mo2": {"Vzz_1e21_V_per_m2": -7.73, "asymmetry": 0.09, "isotope": "95Mo", "quadrupole_coupling_size_MHz": 4.11, "highest_NQR_line_MHz": 1.23}, "Te1": {"Vzz_1e21_V_per_m2": -14.2, "asymmetry": 0.99}, "Te2": {"Vzz_1e21_V_per_m2": -17.1, "asymmetry": 0.76}}}, "ground_state": {"method": "r²SCAN+rVV10", "program": "dft", "energy_above_hull_meV_per_atom": 0, "magnetic_order": "none"}, "notes_on_the_results": {"notes": ["At Mo1, Mo2, Te1 and Te2, a coarser mesh of k-points may change the gradient by up to a quarter, or by 0.04 × 10²¹ V/m² where it is small.", "Where the asymmetry is near 1, Vzz's sign and axis say little.", "The remaining notes are on the crystal's structure and ground state.", "The ground state's bands, in r²SCAN+rVV10, touch or overlap only slightly, and that functional can close a real gap."]}, "run_times": {"this_property": ["r²SCAN+rVV10 single point with electric field gradients (13 atoms, 686 k-points): 3.9 min on 4 vCPUs (Intel Xeon).", "r²SCAN+rVV10 single point with electric field gradients on a coarser k-mesh as a check (13 atoms, 297 k-points): 1.8 min on 4 vCPUs (Intel Xeon).", "Together these used 23 vCPU-minutes."]}}